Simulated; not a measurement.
{"formula": "Ba5Pt2Au2", "space_group": "Cmce", "property": "electric field gradients and quadrupole couplings", "method": {"name": "r²SCAN", "program": "dft", "known_error": "These runs use's own PAW data, which differ from the ground state's."}, "notes": ["The gradients are for atoms at rest. Vzz is the tensor's principal value of largest size. A coupling is the size of eQVzz/h, for the isotope's tabulated quadrupole moment Q (Stone, IAEA, INDC(NDS)-0833, 2021). A site's number counts its element's sites in the structure's order.", "Spin–orbit coupling is left out, which can move the gradients at and beside Pt and Au. In our tests it moved some heavy elements' by next to nothing, and Bi's in Bi₂Se₃ by over half.", "We haven't compared a gradient at Pt with measurement, so the known error doesn't cover it."], "caution": "Some of these results are doubtful; see the notes after them.", "structure": {"cell": {"a": 16.552, "b": 8.58, "c": 8.549}, "sites": [["Ba", "4a", 0, 0, 0], ["Ba", "16g", 0.132, 0.1671, 0.3363], ["Pt", "8f", 0, 0.1249, 0.6235], ["Au", "8d", 0.2018, 0, 0]], "relaxed_in": "r²SCAN", "starting_structure": "a calculated one from the Alexandria database"}, "values": {"sites": {"Ba1": {"Vzz_1e21_V_per_m2": 3.37, "asymmetry": 0.14, "isotope": "137Ba", "quadrupole_coupling_size_MHz": 19.3, "highest_NQR_line_MHz": 9.66}, "Ba2": {"Vzz_1e21_V_per_m2": 2.24, "asymmetry": 0.66, "isotope": "137Ba", "quadrupole_coupling_size_MHz": 12.8, "highest_NQR_line_MHz": 6.84}, "Pt": {"Vzz_1e21_V_per_m2": -15.7, "asymmetry": 0.32}, "Au": {"Vzz_1e21_V_per_m2": -7.52, "asymmetry": 0.27, "Vzz_axis": "at 90° to its shortest bond (to Ba)", "isotope": "197Au", "quadrupole_coupling_size_MHz": 99.4, "highest_NQR_line_MHz": 50.3}}}, "ground_state": {"method": "r²SCAN", "program": "dft", "energy_above_hull_meV_per_atom": 14, "magnetic_order": "none"}, "notes_on_the_results": {"notes": ["By Löwdin's projections in the DFT code, Au's d orbitals hold 9.72 electrons, and dxy + dx²−y² − (dxz + dyz)/2 − dz² is −0.02, with z along the axis of Vzz. These counts move charge from anions to cations, so they compare only between sites with like neighbours, and to about 0.03 electron. A positive imbalance makes Vzz more positive, but uneven p orbitals, which aren't counted, often outweigh it.", "The gradient at Pt is what is left of large parts that cancel.", "The gradient at Au is less sure than the known error says. Those of linear gold(I) were 11 to 38% too small, and those of square-planar gold(III) up to 1.9 mm/s off, most of all where the measured one is near zero.", "At Ba1, Ba2 and Pt, a coarser mesh of k-points may change the gradient by up to a quarter, or by 0.04 × 10²¹ V/m² where it is small."]}, "run_times": {"this_property": ["r²SCAN single point with electric field gradients (18 atoms, 320 k-points): 2.4 min on 4 vCPUs (Intel Xeon).", "r²SCAN single point with electric field gradients on a coarser k-mesh as a check (18 atoms, 144 k-points): 73 s on 4 vCPUs (Intel Xeon).", "r²SCAN single point (18 atoms, 144 k-points): 20 s on 16 vCPUs (AMD EPYC).", "Together these used 20 vCPU-minutes."]}}